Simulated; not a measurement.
{"formula": "Mg3Zr12Ti", "space_group": "P4/mmm", "property": "optical response and colour of a metal", "method": {"name": "r²SCAN", "program": "dft", "known_error": "In our tests on 21 metals, its reflectance near 633 nm missed the measured one by 4 percentage points in the median, but by 19 to 28 in copper, TiN and AuAl₂, and in an earlier test by 38 in VN."}, "notes": ["The spectrum is that of independent particles, without local fields or spin–orbit coupling. The free electrons' damping isn't calculated, but taken as 0.1 eV. The transitions between bands are smeared by 0.1 eV, and their lifetimes, which would smooth peaks and dips, are left out.", "A reflectance is a flat surface's at normal incidence, and the colour is that of its mirror reflection in daylight. They and ε are means over polarisations. The film is free-standing and has that mean ε, and the sunlight is AM1.5G. The sphere is far smaller than the wavelength, and a value for a range is a mean over photon energy. The dip is the lowest clear local minimum from 390 to 750 nm, and its place is only rough.", "The lowest plasmon is taken as the first energy at which ε₁ rises through zero with an ε₂ under 2, or under 5 if that zero is sharp. The strongest peak of energy loss can lie far higher. Over 8 eV ε₁ often grazes zero, so the plasmon can be many eV wide, and another zero could have counted. Its energy hasn't been tested against measurement."], "structure": {"cell": {"a": 4.478, "c": 17.84}, "sites": [["Mg", "1a", 0, 0, 0], ["Mg", "2g", 0, 0, 0.2508], ["Zr", "1c", 0.5, 0.5, 0], ["Zr", "1d", 0.5, 0.5, 0.5], ["Zr", "2h", 0.5, 0.5, 0.2488], ["Zr", "4i", 0, 0.5, 0.1259], ["Zr", "4i", 0, 0.5, 0.3793], ["Ti", "1b", 0, 0, 0.5]], "relaxed_in": "r²SCAN", "starting_structure": "a calculated one from the Alexandria database"}, "values": {"unscreened_plasma_energy_of_free_electrons_eV": 2.5, "least_unscreened_plasma_energy_over_polarisations_eV": 2.12, "polarisation_of_plasmon_and_onset": "across c", "lowest_plasmon_eV": 15.88, "interband_onset_eV": null, "reflectance_percent": {"450 nm": 54, "550 nm": 56, "633 nm": 60, "650 nm": 61}, "permittivity_at_633_nm": {"ε1": -5.8, "ε2": 20}, "dip_in_reflectance": {"wavelength_nm": 450, "reflectance_percent": 54}, "interband_ε2": {"0.5 eV": 92, "0.75 eV": 74, "1 eV": 55, "1.25 eV": 42, "1.5 eV": 30, "2 eV": 20, "3 eV": 16, "5 eV": 5.8}, "plasmonic_quality_−ε1/ε2_at_633_nm": 0.28, "colour_CIELAB": {"L*": 80, "a*": 1, "b*": 2, "C*": 2}, "sunlight_absorbed_by_an_opaque_piece_percent": 37, "daylight_through_a_10_nm_film_percent": 23, "width_of_hyperbolic_range_eV": 0.0, "absorption_of_a_small_sphere_in_water_um2_per_um3": {"400 to 700 nm": 15, "700 to 1350 nm": 4.1}, "mean_interband_ε2_from_800_to_2500_nm": 57}, "ground_state": {"method": "r²SCAN", "program": "dft", "energy_above_hull_meV_per_atom": 60, "magnetic_order": "none"}, "notes_on_the_results": {"notes": ["The free electrons' plasma energy is 2.50 eV (2.7 across c and 2.1 along c). The plasmon is given for light polarised across c, where the crystal conducts best. That polarisation's ε₁ first rises through zero at 0.43 eV, but with an ε₂ of 101 that is too damped to count as a plasmon. The lowest zero that is sharp, or has little loss, is the plasmon at 15.88 eV.", "For light polarised across c, the ε₂ of the transitions between bands is already over 1 at 0.3 eV, the lowest energy that is looked at, so no onset is given. A clear window, in which it stays under 1 just above the plasmon, is looked for only where the plasmon lies under 5 eV.", "The absorption of a small sphere of it in water has no strong, clear peak between 0.5 and 5 eV, but rises to 90 μm² per μm³ by 5 eV. The sphere's plasmon needs ε₁ near −3.5 and a small ε₂.", "From 7.27 eV to 7.41 eV, ε₁ is negative for one polarisation and positive for another, and that is the widest of several such stretches. But to count as hyperbolic it has to be larger in size than ε₂ in both, and no such range is 0.05 eV wide. Within that stretch it comes nearest at 7.32 eV, where ε is 0.04 + 3.7i across c and −0.60 + 3.5i along c."]}, "run_times": {"this_property": ["r²SCAN single point with independent-particle optics (16 atoms, 196 k-points, 98-point k-mesh for the optics, 262 bands, k·p interpolation between the k-points): 2.6 min on 4 vCPUs (AMD EPYC)."]}}